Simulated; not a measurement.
{"formula": "BiXeF7", "space_group": "P2_1/c", "property": "orbital make-up of the electronic states", "method": {"name": "r²SCAN+rVV10, with Löwdin's projections of the states", "program": "our DFT code", "known_error": "In our tests on 61 crystals, our DFT code and VASP agreed within 0.05 eV on a centre and 1 point on a share nine times in ten, but another choice of orbitals often changes a share by 10 to 60% of itself, and typically moves a centre by 0.1 eV, or by 0.3 for an early metal's d and 0.7 for a metal's p."}, "notes": ["Our DFT code projects the states on free atoms' orbitals, made orthogonal by Löwdin's method, and our own script averages over energy, so counts and shares are approximate.", "A shell's centre is the mean energy of the middle 80% of its filled states, over all its element's atoms, and its marks are the means around their 10% and 90% points. Its count includes its share of the bonds, so a formally empty shell has one too.", "What a shell has below the lowest energy that is counted, as in the 2s bands of N, O and F, is left out, so its count can be short.", "Energies are from the valence-band top, and states are counted down to −12 eV, or −17 for Bi 6s. A shell may have gaps between its marks, so its centre is a mean and needn't be a level. Weight in a distant band can pull a mark far out, and the centre too.", "The shares of the highest filled and the lowest empty state are means over any states that are degenerate with them. Those within 0.3 eV can differ, since a flatter band nearby can outweigh that state.", "The rest of the states lies in shells that aren't named, such as most elements' outer s, or in no orbital, as between the atoms.", "These states are calculated without spin–orbit coupling, which would split Bi 6p and Xe 5p.", "The remaining notes are on the crystal's structure and ground state.", "Without spin–orbit coupling, the gap in r²SCAN+rVV10 of a compound of Pb, Bi or Po can be far wider than the real one, as it is in PbTe and Bi₂Te₃.", "With spin–orbit coupling a gap in r²SCAN+rVV10 is usually too narrow, so it needn't be nearer the real one than the gap without."], "caution": "The crystal's structure or ground state is in some doubt; see the notes after the results.", "structure": {"cell": {"a": 4.991, "b": 9.644, "c": 12.556, "beta": 90.89}, "sites": [["Bi", "4e", 0.1088, 0.0206, 0.2788], ["Xe", "4e", 0.4795, 0.233, 0.0245], ["F", "4e", 0.0253, 0.6353, 0.1017], ["F", "4e", 0.0446, 0.6372, 0.3379], ["F", "4e", 0.2053, 0.1036, 0.7093], ["F", "4e", 0.2739, 0.6099, 0.6774], ["F", "4e", 0.2884, 0.5956, 0.9081], ["F", "4e", 0.2683, 0.0863, 0.9605], ["F", "4e", 0.4445, 0.1314, 0.2834]], "relaxed_in": "r²SCAN+rVV10", "starting_structure": "a measured one from the Crystallography Open Database"}, "values": {"filled_shells": {"Bi 6s": {"electrons_per_atom": 0.9, "centre_eV": -8.35, "lower_mark_eV": -8.4, "upper_mark_eV": -7.7}, "Bi 6p": {"electrons_per_atom": 0.8, "centre_eV": -3.69, "lower_mark_eV": -4.6, "upper_mark_eV": -2.3}, "Xe 5p": {"electrons_per_atom": 4.6, "centre_eV": -1.74, "lower_mark_eV": -5.2, "upper_mark_eV": -0.1}, "F 2p": {"electrons_per_atom": 5.5, "centre_eV": -2.07, "lower_mark_eV": -4.3, "upper_mark_eV": -0.9}}, "shares_within_0.3_eV_of_the_valence_band_top_percent": {"Xe 5p": 59, "F 2p": 40, "the rest": 1}, "shares_within_0.3_eV_of_the_conduction_band_bottom_percent": {"F 2p": 47, "Bi 6s": 28, "Xe 5p": 19, "Bi 6p": 1, "the rest": 5}, "shares_of_the_highest_filled_state_percent": {"Xe 5p": 60, "F 2p": 39, "the rest": 1}, "shares_of_the_lowest_empty_state_percent": {"F 2p": 48, "Bi 6s": 31, "Xe 5p": 15, "the rest": 5}}, "ground_state": {"method": "r²SCAN+rVV10", "program": "our DFT code", "energy_above_hull_meV_per_atom": 51, "magnetic_order": "none"}, "notes_on_the_results": {"notes": ["The remaining notes are on the crystal's structure and ground state.", "Its volume ends 6% smaller than in the measured structure from which it began. The calculation leaves out thermal and zero-point expansion.", "The ground state's band edges weren't searched for again with spin–orbit coupling, so its gap with that may be too wide."]}, "run_times": {"this_property": ["Our DFT code, r²SCAN+rVV10 single point with density of states (36 atoms, 45 k-points, 330-point k-mesh for the density of states): 2.5 min on 16 vCPUs (Intel Xeon)."]}}